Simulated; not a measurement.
{"formula": "Ra4LaMn3O12", "space_group": "R-3m", "property": "relaxed structure and formation energy", "method": {"name": "r²SCAN+U (U = 1.7 eV on Mn)", "program": "dft", "known_error": "On oxides and halides with a U in our tests, it missed measured formation enthalpies by 0.03 eV per atom and volumes by 1% on average."}, "notes": ["DFT took every step of the relaxation. No distortion of lower symmetry was looked for, except any that an order of spins or orbitals brings, so the crystal may be unstable against one.", "The values with spin–orbit coupling rest on a further run, with no atom moved and the spins started along c. All the others leave it out.", "The hull is built from a list of measured and predicted phases of these elements, in the same method. Most of those were relaxed by a learned potential and then loosely by DFT, which in a few left the potential's cell as it was.", "The energies of the metals with a U, and of O₂, F₂ and Cl₂, each have a shift that is fitted to measured formation enthalpies.", "The states at the Fermi level are averaged over about 0.1 eV.", "A label such as Ra1 counts that element's sites, in the structure's order.", "The formation energy is relative to bcc Ra, double hcp La, Mn's fitted energy and O₂'s fitted energy.", "Our list of phases has no other structure of this formula, so none was compared.", "Nearly all the compounds of Ra from which the hull is built are copies of like elements' compounds, so a missing competing phase is likelier than usual.", "Radium has no stable isotope, so this crystal is radioactive.", "r²SCAN+U can choose the wrong magnetic order, or give one to a crystal that really has none."], "caution": "Some of these results are doubtful; see the notes after them.", "structure": {"cell": {"a": 5.956, "c": 29.429}, "sites": [["Ra", "6c", 0, 0, 0.1312], ["Ra", "6c", 0, 0, 0.2811], ["La", "3a", 0, 0, 0], ["Mn", "3b", 0, 0, 0.5], ["Mn", "6c", 0, 0, 0.4131], ["O", "18h", 0.1423, 0.8577, 0.4591], ["O", "18h", 0.1514, 0.8486, 0.6192]], "relaxed_in": "r²SCAN+U (U = 1.7 eV on Mn)", "before_relaxation": {"source": "a guess, made by putting other elements into another crystal's structure, with its cell estimated from like compounds, by learned potentials and a fit to DFT's volumes", "space_group": "R-3m", "cell": {"a": 5.963, "c": 29.773}, "sites": [["Ra", "6c", 0, 0, 0.1312], ["Ra", "6c", 0, 0, 0.2751], ["La", "3a", 0, 0, 0], ["Mn", "3b", 0, 0, 0.5], ["Mn", "6c", 0, 0, 0.4136], ["O", "18h", 0.1454, 0.8546, 0.4601], ["O", "18h", 0.1534, 0.8466, 0.6173]]}}, "values": {"formation_energy_eV_per_atom": -2.605, "energy_above_hull_meV_per_atom": 24, "band_gap_eV": 0.0, "states_at_fermi_level_per_eV_per_atom": 0.58, "unenhanced_sommerfeld_coefficient_mJ_per_K2_per_mol_of_atoms": 1.38, "density_g_per_cm3": 7.71, "volume_Å3_per_atom": 15.07, "magnetic_order": "ferromagnetic", "kind_of_order_is_decided_in_this_method": false, "net_moment_μB_per_formula_unit": 8.01, "formation_energy_with_spin_orbit_eV_per_atom": -2.605, "band_gap_with_spin_orbit_eV": 0.0, "states_at_fermi_level_with_spin_orbit_per_eV_per_atom": 0.59, "dimensions_of_bonding": 3, "is_polar": false, "nearest_neighbours_Å": {"Mn–O": 1.83, "La–O": 2.34, "Ra–O": 2.93}, "neighbours": {"Ra1": "12 O (9 at 2.99 and 3 at 3.10 Å) [RaO₁₂ anticuboctahedron]", "Ra2": "12 O (3 at 2.93, 6 at 2.99 and 3 at 3.32 Å) [RaO₁₂ cuboctahedron]", "La": "6 O at 2.34 Å [LaO₆ octahedron]", "Mn1 and Mn2": "6 O at 1.83 to 2.00 Å [MnO₆ octahedron, angles 79 to 96°]", "O1": "2 Mn at 1.90 and 2.00 Å (82° apart) and 4 Ra (1 at 2.93 and 3 at 2.99 Å)", "O2": "1 Mn at 1.83 Å, 1 La at 2.34 Å and 4 Ra (2 at 2.99, 1 at 3.10 and 1 at 3.32 Å)"}, "shortest_distances_of_other_pairs_Å": {"Mn–Mn": 2.56, "Ra–Mn": 3.53, "Ra–La": 3.77}, "lowest_mixture_of_other_formulas": [{"formula": "Ra6Mn5O16", "space_group": "Cmce", "share_of_atoms": 0.675, "formation_energy_eV_per_atom": -2.506, "structure_is_by_analogy": true}, {"formula": "La2O3", "space_group": "P-3m1", "share_of_atoms": 0.125, "formation_energy_eV_per_atom": -3.771, "structure_is_from": "the Materials Project"}, {"formula": "RaMnO3", "space_group": "P6_3/mmc", "share_of_atoms": 0.125, "formation_energy_eV_per_atom": -2.487, "structure_is_by_analogy": true}, {"formula": "RaO2", "space_group": "I4/mmm", "share_of_atoms": 0.075, "formation_energy_eV_per_atom": -2.065, "structure_is_by_analogy": true}], "energy_above_that_mixture_meV_per_atom": 24}, "notes_on_the_results": {"notes": ["Through its 12 O, Ra1 shares faces with 7 Ra, 1 La and 6 Mn, and corners with 9 Ra and 3 Mn. Through its 12 O, Ra2 shares faces with 7 Ra, 3 La and 4 Mn, and corners with 9 Ra and 3 Mn. Through its 6 O, La shares faces with 8 Ra, and corners with 6 Mn. Through its 6 O, Mn1 shares faces with 6 Ra and 2 Mn, and corners with 6 Ra. Through its 6 O, Mn2 shares faces with 7 Ra and 1 Mn, and corners with 3 Ra and 3 La.", "The relaxed crystal is itself among the listed phases, one built by analogy with a form of Ba₄CeMn₃O₁₂.", "The magnetic order is undecided, since the lowest states are too close to rank with confidence.", "Occupations of the d shells' natural orbitals, out of 1 for each spin, with U = 1.7 eV on Mn: Mn1, majority 0.99, 0.96 × 2, 0.51 × 2 and minority 0.34 × 2, 0.15, 0.14 × 2; Mn2, majority 0.97 × 3, 0.50 × 2 and minority 0.33 × 2, 0.15, 0.14 × 2.", "The electrons with a U may settle in several states, and this is the lowest that a search found in this cell.", "Its Fermi level lies about 0.1 eV below a gap of about 2.7 eV, with 1 hole between them for every 20 atoms. A functional without exact exchange, or a high symmetry, can spread out a carrier that the real crystal traps.", "The crystal comes out as a metal with its U, which suits insulators: a U favours moments, and an order of charges or orbitals that would open a gap can be missed."]}, "run_times": {"relaxation_and_ground_state": ["r²SCAN+U single point, 14 runs (20 atoms): from 29 s (25 k-points, spin-polarised, light settings) to 3.4 min (32 k-points, spin-polarised) on 4 vCPUs (Intel Xeon), summing to 21 min.", "r²SCAN+U single point, 25 runs (spin-polarised): from 20 s (20 atoms, 108 k-points, light settings) to 12 min (40 atoms, 196 k-points) on 16 vCPUs (Intel Xeon), summing to 46 min.", "r²SCAN+U single point, 3 runs (spin-polarised, light settings): from 7.0 min (80 atoms, 64 k-points) to 12 min (40 atoms, 54 k-points) on 32 vCPUs (Intel Xeon), summing to 26 min.", "r²SCAN+U search for the lowest filling of the orbitals, 2 runs (20 atoms, 16 k-points, spin-polarised, light settings): 25 to 97 s each on 4 vCPUs (Intel Xeon).", "r²SCAN+U relaxation, 3 runs (spin-polarised): from 5.3 min (20 atoms, 196 k-points, 8 steps) to 24 min (40 atoms, 80 k-points, 10 steps) on 16 vCPUs (Intel Xeon), summing to 36 min.", "r²SCAN+U single point with band energies, 2 runs (20 atoms, 392 k-points, spin-polarised): 83 s (bands at 3 k-points) and 2.1 min (bands at 98 k-points) on 16 vCPUs (Intel Xeon).", "r²SCAN+U single point with density of states (20 atoms, 64 k-points, 512-point k-mesh for the density of states, spin-polarised): 32 s on 16 vCPUs (Intel Xeon).", "r²SCAN+U+SOC single point with density of states (20 atoms, 64 k-points, 512-point k-mesh for the density of states): 4.6 min on 16 vCPUs (Intel Xeon).", "Together these used 40 vCPU-hours."]}}